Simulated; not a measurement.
{"formula": "La3Mg2Ga", "space_group": "Cmmm", "property": "Bader charges", "method": {"name": "r²SCAN, with Bader's analysis of the density", "program": "our DFT code", "known_error": "In our tests on over 100 crystals, our DFT code's and VASP's mean charges of an element differed by 0.01 e in the median, and by about 0.3 e at most, in perchlorates, where our DFT code's match a calculation with all the electrons."}, "notes": ["Sites are numbered by element in the order of the structure's list, and are given only where an element's atoms differ by 0.05 e or more.", "A Bader charge is not an oxidation state: in a salt it's usually smaller, and in an alloy it also counts how the atoms share the space.", "Our own script averages the atoms' charges, and gives any maximum of the density on a bond between two like atoms of a non-metal or metalloid to those atoms.", "Electrons between the atoms, as in an electride, count as an atom's unless the density has a maximum there."], "values": {"mean_charges_e": {"La": 0.86, "Mg": -0.47, "Ga": -1.62}, "charges_of_unlike_sites_e": {"La1": 0.97, "La2": 0.8}, "mean_basin_volumes_Å3": {"La": 29.7, "Mg": 27.9, "Ga": 33.8}}, "structure": {"cell": {"a": 5.518, "b": 16.752, "c": 3.868}, "sites": [["La", "2a", 0, 0, 0], ["La", "4i", 0, 0.3472, 0], ["Mg", "4j", 0, 0.179, 0.5], ["Ga", "2c", 0.5, 0, 0.5]], "relaxed_in": "r²SCAN", "starting_structure": "a calculated one from the Alexandria database"}, "ground_state": {"method": "r²SCAN", "program": "our DFT code", "energy_above_hull_meV_per_atom": 31, "magnetic_order": "none"}, "run_times": {"this_property": ["Our DFT code, r²SCAN single point with Bader charges (6 atoms, 486 k-points): 19 s on 4 vCPUs (AMD EPYC)."]}}